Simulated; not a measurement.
{"formula": "Cu2ZnSiSe4", "space_group": "Pmn2_1", "property": "point defect", "of": {"defect": "Al on Zn's site"}, "method": {"name": "HSE06 supercell at one k-point, with the atoms relaxed from where r²SCAN left them after a search in PBEsol, and corrected for its size, with r²SCAN's changes of energy in a larger supercell of 160 atoms", "program": "VASP 6.6.1, with our DFT code for the band gap and the permittivities, and pydefect 0.10.1 for the correction", "known_error": "Twenty donors' levels were 0.13 eV from measured ones on average, but the eight deeper than 0.1 eV were 0.3 off and the worst 1.2; those tests had no larger supercell and no relaxation in the hybrid."}, "notes": ["Charges from +1 to −1 were calculated, in a supercell of 64 atoms whose images lie 12.1 Å apart. There, at one mean-value k-point, away from Γ, VASP relaxed eleven defect structures with PBEsol, and then, with r²SCAN, the best at each charge that the defect held. A relaxation stops, often at its first step in the second functional, once it is predicted to gain under 4 meV more in the first or 8 meV in the second, and that gain is counted. One that runs out of steps may have up to 50 meV left. The size correction (after Kumagai and Oba) uses a static permittivity of 9.5 to 10.4 by axis.", "Only the nearest neighbours are listed, so longer bonds may be left out.", "A shallow level's depth isn't the hybrid's own, since the model takes its mass and permittivity from the study in r²SCAN.", "The remaining notes are on the crystal's structure and ground state.", "r²SCAN puts Cu's and Ag's filled d levels too high, so such a compound's gap is typically 0.6 to 1.1 eV too narrow, and can close."], "caution": "Some of these results are doubtful; see the notes after them.", "values": {"host_band_gap_eV": 1.75, "stable_charges": [1, 0], "transition_levels": [{"charges": "+1/0", "above_valence_band_eV": 1.73, "below_conduction_band_eV": 0.02, "kind": "shallow donor"}]}, "structure": {"cell": {"a": 7.738, "b": 6.772, "c": 6.452}, "sites": [["Cu", "4b", 0.2478, 0.1732, 0], ["Zn", "2a", 0, 0.3484, 0.4898], ["Si", "2a", 0, 0.6687, 0.9899], ["Se", "2a", 0, 0.3493, 0.8726], ["Se", "2a", 0, 0.6813, 0.3471], ["Se", "4b", 0.2399, 0.8369, 0.8703]], "relaxed_in": "r²SCAN", "starting_structure": "a calculated one from the Materials Project"}, "ground_state": {"method": "r²SCAN", "program": "our DFT code", "energy_above_hull_meV_per_atom": 4, "magnetic_order": "none"}, "notes_on_the_results": {"notes": ["VASP then relaxed the perfect cell and three of the defect's structures in HSE06, on the same lattice. The perfect cell's atoms moved by up to 0.02 Å, which gained 0.09 eV, and the defect's structures were given the same moves beforehand. The valence-band top is the perfect cell's highest level, moved by r²SCAN's step from its k-point to the true top. The gap of 1.75 eV is HSE06's by our DFT code on r²SCAN's structure, plus the 0.07 eV by which relaxing widened it at the cell's k-point.", "With r²SCAN, VASP also relaxed the states that are stable or nearly so in a larger supercell, of 160 atoms whose images lie 15.5 Å apart, and corrected them likewise. That changed their energies by 0.00 eV at +1 and +0.14 eV at 0. HSE06 wasn't run in that cell, and its energies at those charges are given the same changes.", "As the Fermi level rises through the gap, the defect's charge goes from +1 to 0. (+1/0) is shallow: no deeper state of its electron was found, and a hydrogen-like model with a calculated band mass of 0.16 free-electron masses binds it by roughly 0.021 eV. No negative state was found to be stable in the gap (though the crossing (+1/−1) lies only 0.17 eV inside the conduction band).", "Counting from the valence-band top, the study from r²SCAN's energies, in HSE06's gap of 1.68 eV on r²SCAN's structure, has (+1/0) shallow, about 0.021 eV from the conduction-band bottom by a hydrogen-like model.", "At a charge of +1, it has 4 Se at 2.39 to 2.45 Å, where Zn had 4 Se at 2.43 to 2.49 Å.", "At a charge of −1 it can rearrange, but the best such structure that was found misses being stable by 0.37 eV where it comes nearest: it has 3 Se at 2.54 to 2.65 Å and 2 Cu at 2.75 to 2.77 Å, where Zn had 4 Se at 2.43 to 2.49 Å (of which 1 Se is now 3.92 Å away), and lies 1.8 Å off the site.", "The defect's own relaxation in HSE06 gained 0.00 eV at +1, 0.01 eV at 0 and 0.03 eV at −1.", "At a charge of −1 the extra electrons spread widely from each of the search's usual starting structures that settled in PBEsol, whose conduction band lies too low. So four distorted starting structures were relaxed again at a k-point where that band lies 0.60 eV higher. The lowest structure that kept those electrons localised was relaxed in r²SCAN at the usual k-point, and kept them there too.", "Another form of this crystal is 4 meV per atom lower, so this one may be unstable to a distortion that this supercell can't hold."]}, "run_times": {"this_property": ["Our DFT code, r²SCAN single point (16 atoms, 36 k-points): 20 s on 4 vCPUs (AMD EPYC).", "Our DFT code, HSE06 single point with band energies (16 atoms, 54 k-points, bands at 3 k-points): 4.3 min on 16 vCPUs (AMD EPYC).", "Our DFT code, r²SCAN single point with band energies (16 atoms, 54 k-points, bands at 4 k-points): 31 s on 4 vCPUs (Intel Xeon).", "Our DFT code, r²SCAN DFPT Γ-point phonons, permittivity and Born charges with their ground state (16 atoms, 72 k-points, further k-points of its own for the field's response): 24 min on 4 vCPUs (Intel Xeon Platinum 8259CL).", "pydefect, finite-size charge corrections, 14 runs: 2 to 3 s each on 4 vCPUs, summing to 30 s.", "Its runs, timed or not, include those on the perfect crystal, and the semilocal search for the defect's structures."]}}